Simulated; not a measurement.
{"formula": "CeRhTe", "space_group": "F-43m", "property": "effective masses", "method": {"name": "r²SCAN without spin–orbit coupling or phonons, as the bare bands' conductivity masses, averaged over each edge's carriers at 300 K", "program": "The DFT code and BoltzTraP2 26.3.1", "known_error": "We have no test on magnets or on bands as narrow as its holes', whose masses depend strongly on the functional, and whose real carriers often hop as small polarons."}, "notes": ["The distance to the next band is the least at one k-point, among the states within 0.1 eV of the edge.", "A density-of-states mass is that of one band with both spins which would hold as many carriers.", "Spin–orbit coupling on its heavy atoms can change the masses markedly.", "The moments are held in their order, which a real crystal may have lost at 300 K. Another order, even of nearly the same energy, can halve or double a heavy mass.", "Coordinates of k are in the reciprocal axes of the conventional cell.", "The remaining notes are on the crystal's structure and ground state.", "r²SCAN leaves the 4f electron of trivalent Ce at the Fermi level, which can make an insulator a metal. A partly filled 4f shell has several states in r²SCAN, and a calculation can end in one that is up to 0.1 eV per atom above the lowest.", "Beside the open 4f shell of trivalent Ce, Eu or Yb, the gap in r²SCAN usually opens at the 4f levels, and was 4 to 8 times too narrow in our tests on five oxides.", "r²SCAN can choose the wrong magnetic order, or give one to a crystal that really has none."], "caution": "Some of these results are doubtful; see the notes after them.", "structure": {"cell": {"a": 6.669}, "sites": [["Ce", "4a", 0, 0, 0], ["Rh", "4c", 0.25, 0.25, 0.25], ["Te", "4b", 0.5, 0.5, 0.5]], "relaxed_in": "r²SCAN", "starting_structure": "a calculated one from the Alexandria database"}, "values": {"electron_mass_mₑ": 0.83, "electron_density_of_states_mass_mₑ": 2.6, "effective_density_of_conduction_states_at_300_K_per_cm3": 1.1e+20, "conduction_bottom_at": "near k = (0.44, 0, 0)", "distance_to_the_next_conduction_band_of_its_spin_eV": 0.0, "distance_to_the_conduction_bottom_of_the_other_spin_eV": 0.01, "hole_mass_mₑ": 3.3, "hole_density_of_states_mass_mₑ": 9.2, "effective_density_of_valence_states_at_300_K_per_cm3": 7e+20, "valence_top_at": "X", "distance_to_the_next_valence_band_of_its_spin_eV": 1.29, "distance_to_the_valence_top_of_the_other_spin_eV": 0.57}, "ground_state": {"method": "r²SCAN", "program": "dft", "energy_above_hull_meV_per_atom": 49, "magnetic_order": "ferromagnetic"}, "notes_on_the_results": {"notes": ["HSE06 puts the valence top at Γ, so the holes' masses may differ from these.", "The gap of these bands, 0.35 eV, is well under HSE06's, 1.25, so their edges may be other states than the real ones, or have other shapes.", "The conduction band may be cerium's 4f, which r²SCAN misplaces."]}, "run_times": {"this_property": ["r²SCAN single point with band energies, 7 runs (3 atoms, 8×8×8 k-mesh, spin-polarised): from 6 s (bands at 1 k-point) to 25 s (bands at 320 k-points) on 4 vCPUs (Intel Xeon), summing to 96 s.", "BoltzTraP2, band interpolation and Boltzmann transport (3 atoms, 9 bands, 548 irreducible k-points): 35 s on 4 vCPUs (Intel Xeon).", "Together these used 8.7 vCPU-minutes."]}}